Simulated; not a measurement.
{"formula": "NbVCr", "space_group": "Imma", "property": "plasma frequency and Fermi velocity", "method": {"name": "r²SCAN", "program": "The DFT code and BoltzTraP2 26.3.1", "known_error": "In our tests on 28 metals, its plasma frequencies missed the measured ones by 13% in the median and were mostly too high, most of all in the magnets Fe and FeSn, at 1.7 and 2.6 times the measured."}, "notes": ["BoltzTraP2 interpolated the bands from 642 irreducible k-points. The sums over the Fermi surface are at 300 K, without spin–orbit coupling. The plasma frequency is Drude's, unscreened. All electrons are taken to have one mean free path λ, which isn't calculated. Correlations that make electrons heavier are left out.", "These are the figures of the magnetic order that is given, and can change much with that order.", "The remaining notes are on the crystal's structure and ground state.", "r²SCAN puts the magnetic metals Cr, Fe and Co too low in energy beside many of their compounds, so one that has been made can seem unstable, most of all where that element is among its competing phases."], "caution": "The crystal's structure or ground state is in some doubt; see the notes after the results.", "structure": {"cell": {"a": 4.914, "b": 5.039, "c": 6.996}, "sites": [["Nb", "4e", 0, 0.25, 0.6238], ["V", "4a", 0, 0, 0], ["Cr", "4c", 0.25, 0.25, 0.25]], "relaxed_in": "r²SCAN", "starting_structure": "a calculated one from the Materials Project"}, "values": {"plasma_frequency_eV": 4.06, "rms_fermi_velocity_1e5_m_per_s": 4.53, "resistivity_times_mean_free_path_1e-16_ohm_m2": 14.4, "lowest_plasma_frequency_eV": 3.83, "highest_plasma_frequency_eV": 4.35, "resistivity_times_mean_free_path_along_best_axis_1e-16_ohm_m2": 12.6, "resistivity_times_mean_free_path_along_worst_axis_1e-16_ohm_m2": 16.9}, "ground_state": {"method": "r²SCAN", "program": "dft", "energy_above_hull_meV_per_atom": 23, "magnetic_order": "antiferromagnetic", "kind_of_order_is_decided_in_this_method": false}, "notes_on_the_results": {"notes": ["The plasma frequency is 4.35 eV along a, 3.98 along b and 3.83 along c, with a root mean square of 4.06. On their own k-mesh, these sums have 0.44 states per eV and atom at the Fermi level.", "The resistivity times λ is 12.6 × 10⁻¹⁶ Ω m² along a, 14.3 along b and 16.9 along c, with a harmonic mean of 14.4.", "The remaining notes are on the crystal's structure and ground state.", "The magnetic order is undecided, since the lowest states are too close to rank with confidence. DFT often gives a metal weak moments that the real one lacks, so this one's may not be real."]}, "run_times": {"this_property": ["r²SCAN single point with band energies, 3 runs (6 atoms, 10×10×10 k-mesh, spin-polarised): from 23 s (bands at 282 k-points) to 29 s (bands at 642 k-points) on 16 vCPUs (AMD EPYC), summing to 76 s.", "BoltzTraP2, band interpolation and Boltzmann transport, 2 runs (6 atoms, 10 bands): 9 s (282 irreducible k-points) and 9 s (642 irreducible k-points) on 4 vCPUs (Intel Xeon).", "Together these used 21 vCPU-minutes."]}}